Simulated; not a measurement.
{"material": "P6/mmm YCu₅(10-10) on Pm-3m RuAl(100)", "family": "joints between two conductors", "design": {"substrate": "RuAl", "film": "YCu5", "fit": 1}, "method": "One abrupt interface between two stoichiometric slabs in vacuum, at 0 K, with the film strained to the substrate. Indices are on the axes of each space group's standard setting. Each crystal was relaxed beforehand in r²SCAN+rVV10 in VASP. The learned potential PET-MAD ranked its faces and endings, and with D3 chose the arrangement, and but for magnetic metals and some other magnets set the film's thinning and inner displacements and each slab's far face, which DFT holds as they are. r²SCAN+rVV10 in our DFT code (PAW, 480 eV, dipole correction) relaxed up to 6 Å on each side of the interface, and the same atoms of each slab alone, for up to three pairs of endings. The values are those of the pair with the highest work of separation less the cost of its two cuts, which is the potential's less what the bare slabs gain in DFT.", "check_against_measurements": {"summary": "The works were compared with published values for 30 pairs. The 6 pairs of solid elements, whose values rest on estimated surface energies, were 0.27 J/m² off (root mean square), but the 24 of a metal on a carbide, nitride or boride, mostly measured as liquid drops and then raised by 28% (the median by which the solid metals' calculated surface energies exceed their liquids' measured surface tensions), were 1.3 J/m² too high on average, and their differences hardly beat predicting none (1.15 against 1.26 J/m²). The work functions of 41 faces, nearly all of elements, were 0.31 eV off, and 0.11 eV too low on average. Works between other compounds, and the distance, are unchecked. About a fifth of the library was added after this comparison: most of its magnets, ordered alloys and semimetals, every crystal of over 24 atoms, and those with Pr, Nd or a noble gas.", "properties": {"work of separation": {"bar": "missed, with an error in a change of 1.18 J/m², against a bar of 0.45 and 1.44 for predicting no change", "least_change_taken_as_resolved": "1.45 J/m²"}, "contact potential": {"bar": "missed, with an error in a change of 0.41 eV, against a bar of 0.30 and 0.82 for predicting no change", "least_change_taken_as_resolved": "0.45 eV"}}}, "warnings": ["Nothing tests how far the two crystals would react in time, or whether this interface could be grown. Other faces, endings or oxygen contents can give very different values."], "substrate": {"formula": "RuAl", "space_group": "Pm-3m", "lattice_lengths_A": [2.979, 2.979, 2.979], "face": "(100)", "cells_in_the_ending": 1, "outer_planes_before_relaxing": "Ru, Al at 1.5 Å, Ru at 3.0 Å", "on_the_relaxed_bare_face": "each element's outermost atom lies at a depth of 0.0 Å for Ru and 1.3 Å for Al", "bare_work_function_eV": 4.5}, "film": {"formula": "YCu5", "space_group": "P6/mmm", "lattice_lengths_A": [4.995, 4.995, 4.01], "face": "(10-10)", "cells_in_the_ending": 1, "outer_planes_before_relaxing": "YCu, Cu at 1.4 Å, Cu₂ at 2.2 Å, Cu at 2.9 Å", "on_the_relaxed_bare_face": "each element's outermost atom lies at a depth of 0.0 Å for Cu and 0.0 Å for Y", "note": "The lattice lengths are the unstrained crystal's, and the bare levels the strained film's.", "bare_work_function_eV": 3.4}, "fit": "3 cells of YCu₅(10-10) on 7 of RuAl(100), with [1-21-3] along [012], in 62.1 Å² and 110 atoms; the film is strained by +4.1% and −0.8% in the plane and −1.4% along its normal", "values": {"work_of_separation_J_per_m2": 3.98, "shortest_distance_across_A": 2.46, "contact_potential_eV": -1.1}, "standard_errors": {"work_of_separation_J_per_m2": 0.05, "contact_potential_eV": 0.48, "shortest_distance_across_A": 0.01}, "definitions": {"work_of_separation_J_per_m2": "The energy to part the interface into two relaxed slabs, with the film still strained.", "shortest_distance_across_A": "The shortest distance between an atom of the substrate and one of the film.", "contact_potential_eV": "The film's work function less the substrate's, on the bare faces that join.", "standard_errors": "Rough allowances for tied endings, a field in a slab, charge in r²SCAN's bands or a semimetal's gap on the k-mesh. They aren't statistical, and leave out the method's own error."}, "search": ["the learned potential PET-MAD, with D3's dispersion, relaxed 32 placings of 4 pairs of endings, and has a work of separation of 4.38 J/m² for this one", "RuAl ends, before relaxing and in one cell of its face, in Ru, Al at 1.5 Å, Ru at 3.0 Å", "YCu₅ ends, before relaxing and in one cell of its face, in YCu, Cu at 1.4 Å, Cu₂ at 2.2 Å, Cu at 2.9 Å"], "other_endings": ["in the same DFT with YCu₅ ending in Cu, Cu₂ at 0.7 Å, Cu at 1.4 Å, YCu at 2.9 Å, which ranks 0.10 J/m² behind: contact potential −0.14 eV and work of separation 3.89 J/m², with a bare work function of 4.36 eV for YCu₅ and Cu–Ru nearest across (its joined cell's furthest atom, of Cu, moved 1.81 Å; less sure, for a rearranged joined cell)", "another pair of endings ties with the first, in this ranking or in the potential's alone, so its values could have come first"], "bonding": "shortest distance across 2.46 Å (Cu–Ru, the film's atom first); contacts within 1.17 times their covalent radii and 0.7 Å of both atoms' shortest: Cu–Ru 16.1 per nm² at 2.46–3.15 Å, Y–Ru 16.1 per nm² at 2.61–2.89 Å, Y–Al 4.8 per nm² at 3.20–3.32 Å", "structure": {"cell_A": [[2.979, 5.957, 0.0], [-8.936, 2.979, 0.0], [0.0, 0.0, 38.4]], "symbols": "Al Ru Al Ru Al Ru Al Ru Al Ru Al Ru Al Ru Al Ru Al Ru Al Ru Al Ru Al Ru Al Ru Al Ru Al Ru Al Ru Al Ru Al Ru Al Ru Al Ru Al Ru Al Ru Al Ru Al Ru Al Ru Al Ru Al Ru Al Ru Cu Cu Cu Cu Y Cu Cu Cu Cu Cu Y Cu Cu Cu Cu Cu Y Cu Cu Cu Cu Cu Y Cu Cu Cu Cu Cu Y Cu Cu Cu Cu Cu Y Cu Cu Cu Cu Cu Y Cu Cu Cu Cu Cu Y Cu Cu Cu Cu Cu Y Cu", "substrate_atoms": 56, "positions_from_the_learned_potential_A": [[-4.47, 4.47, 7.59], [-5.96, 2.98, 8.86], [-4.47, 4.47, 10.42], [-5.96, 2.98, 11.87], [-4.46, 4.47, 13.34], [-5.96, 2.98, 14.82], [-4.54, 4.4, 16.23], [-5.97, 2.98, 17.88], [-4.47, 7.45, 7.59], [-5.96, 5.96, 8.86], [-4.47, 7.45, 10.42], [-5.96, 5.96, 11.87], [-4.48, 7.45, 13.34], [-5.96, 5.96, 14.84], [-4.39, 7.51, 16.22], [-5.73, 6.2, 17.8], [-1.49, 4.47, 7.59], [-2.98, 2.98, 8.86], [-1.49, 4.47, 10.42], [-2.98, 2.98, 11.87], [-1.49, 4.46, 13.35], [-2.98, 2.94, 14.84], [-1.51, 4.47, 16.24], [-2.99, 3.07, 17.8], [-4.47, 1.49, 7.59], [-2.98, 5.96, 8.86], [-4.47, 1.49, 10.42], [-2.98, 5.96, 11.87], [-1.5, 7.44, 13.34], [-2.98, 5.95, 14.84], [-1.51, 7.42, 16.39], [-3.21, 5.71, 17.8], [-7.45, 4.47, 7.59], [-5.96, 8.93, 8.86], [-7.45, 4.47, 10.42], [-5.96, 8.94, 11.87], [-7.44, 4.47, 13.34], [0.0, 0.04, 14.84], [-7.42, 4.5, 16.39], [-5.94, 8.85, 17.78], [1.49, 4.47, 7.59], [0.0, 2.98, 8.86], [1.49, 4.47, 10.42], [0.0, 2.98, 11.87], [1.49, 4.47, 13.35], [0.0, 2.96, 14.83], [1.5, 4.47, 16.24], [-0.03, 3.09, 17.74], [-1.49, 1.49, 7.59], [0.0, 5.96, 8.86], [-1.49, 1.49, 10.42], [0.0, 5.96, 11.87], [-1.49, 1.49, 13.34], [-0.01, 5.97, 14.83], [-1.49, 1.49, 16.35], [0.02, 5.84, 17.75], [-6.46, 5.45, 30.81], [0.25, 3.16, 30.13], [-0.26, 5.75, 30.13], [1.98, 4.95, 29.64], [-6.46, 5.45, 28.12], [-0.0, 4.46, 28.1], [1.98, 4.95, 26.7], [-0.25, 5.7, 26.0], [0.25, 3.21, 26.0], [-1.49, 1.48, 25.27], [1.98, 4.92, 23.83], [0.5, 1.97, 23.89], [-6.5, 5.43, 22.44], [0.15, 3.22, 21.82], [-0.16, 5.7, 21.82], [2.11, 4.76, 20.89], [-7.16, 4.93, 19.58], [-0.01, 4.46, 19.78], [-1.49, 1.48, 30.81], [-3.72, 2.17, 30.13], [-4.23, 4.76, 30.13], [-1.99, 3.96, 29.64], [-1.5, 1.48, 28.12], [-3.97, 3.46, 28.1], [-1.99, 3.96, 26.7], [-4.22, 4.7, 26.0], [-3.72, 2.22, 26.0], [-2.48, 6.44, 25.27], [-1.98, 3.99, 23.83], [-0.5, 6.94, 23.89], [-1.49, 1.48, 22.53], [-3.65, 2.37, 21.87], [-4.25, 4.73, 21.87], [-2.12, 4.15, 20.85], [-1.49, 1.47, 19.58], [-4.34, 4.2, 19.57], [-2.49, 6.44, 30.81], [-4.72, 7.13, 30.13], [-8.2, 3.77, 30.13], [-5.96, 2.97, 29.64], [-2.49, 6.44, 28.12], [-4.97, 8.43, 28.1], [-5.96, 2.97, 26.7], [-8.19, 3.71, 26.0], [-4.72, 7.19, 26.0], [-6.46, 5.45, 25.27], [-5.96, 2.97, 23.9], [-4.47, 5.95, 23.92], [-2.44, 6.46, 22.43], [-4.69, 7.16, 21.87], [-8.26, 3.57, 21.86], [-5.96, 2.98, 21.14], [-1.78, 7.0, 19.58], [-4.62, 7.73, 19.58]], "relaxed_positions_A": [[-4.47, 4.47, 7.59], [-5.96, 2.98, 8.86], [-4.47, 4.47, 10.42], [-5.96, 2.98, 11.87], [-4.45, 4.47, 13.34], [-5.96, 2.98, 14.83], [-4.54, 4.4, 16.24], [-5.96, 2.98, 17.89], [-4.47, 7.45, 7.59], [-5.96, 5.96, 8.86], [-4.47, 7.45, 10.42], [-5.96, 5.96, 11.87], [-4.48, 7.45, 13.34], [-5.95, 5.95, 14.84], [-4.4, 7.51, 16.23], [-5.71, 6.18, 17.81], [-1.49, 4.47, 7.59], [-2.98, 2.98, 8.86], [-1.49, 4.47, 10.42], [-2.98, 2.98, 11.87], [-1.49, 4.46, 13.36], [-3.0, 2.93, 14.84], [-1.54, 4.5, 16.21], [-2.96, 3.06, 17.78], [-4.47, 1.49, 7.59], [-2.98, 5.96, 8.86], [-4.47, 1.49, 10.42], [-2.98, 5.96, 11.87], [-1.5, 7.44, 13.34], [-2.98, 5.97, 14.83], [-1.5, 7.39, 16.44], [-3.22, 5.73, 17.8], [-7.45, 4.47, 7.59], [-5.96, 8.93, 8.86], [-7.45, 4.47, 10.42], [-5.96, 8.94, 11.87], [-7.44, 4.47, 13.34], [0.02, 0.05, 14.84], [-7.43, 4.52, 16.44], [-5.97, 8.85, 17.77], [1.49, 4.47, 7.59], [0.0, 2.98, 8.86], [1.49, 4.47, 10.42], [0.0, 2.98, 11.87], [1.49, 4.48, 13.36], [0.01, 2.95, 14.84], [1.54, 4.43, 16.21], [-0.12, 3.16, 17.77], [-1.49, 1.49, 7.59], [0.0, 5.96, 8.86], [-1.49, 1.49, 10.42], [0.0, 5.96, 11.87], [-1.49, 1.49, 13.34], [-0.01, 5.98, 14.84], [-1.49, 1.49, 16.34], [0.11, 5.77, 17.77], [-6.46, 5.45, 30.88], [0.25, 3.16, 30.21], [-0.26, 5.76, 30.21], [1.98, 4.96, 29.72], [-6.46, 5.45, 28.19], [-0.0, 4.46, 28.18], [1.98, 4.96, 26.78], [-0.25, 5.7, 26.07], [0.25, 3.22, 26.07], [-1.49, 1.48, 25.34], [1.98, 4.93, 23.92], [0.5, 1.96, 23.95], [-6.5, 5.44, 22.48], [0.16, 3.21, 21.88], [-0.17, 5.71, 21.88], [2.09, 4.77, 20.99], [-7.16, 4.96, 19.6], [-0.0, 4.46, 19.85], [-1.5, 1.48, 30.88], [-3.72, 2.17, 30.21], [-4.23, 4.76, 30.21], [-1.99, 3.96, 29.72], [-1.5, 1.48, 28.19], [-3.97, 3.47, 28.18], [-1.99, 3.96, 26.78], [-4.22, 4.71, 26.07], [-3.73, 2.23, 26.07], [-2.48, 6.45, 25.34], [-1.99, 3.98, 23.92], [-0.5, 6.96, 23.95], [-1.49, 1.48, 22.57], [-3.66, 2.36, 21.89], [-4.26, 4.74, 21.91], [-2.1, 4.15, 20.98], [-1.49, 1.48, 19.66], [-4.28, 4.09, 19.62], [-2.49, 6.44, 30.88], [-4.72, 7.13, 30.21], [-8.2, 3.77, 30.21], [-5.96, 2.97, 29.72], [-2.49, 6.44, 28.19], [-4.97, 8.43, 28.18], [-5.96, 2.97, 26.78], [-8.19, 3.72, 26.07], [-4.72, 7.19, 26.07], [-6.46, 5.45, 25.34], [-5.96, 2.97, 23.98], [-4.47, 5.95, 23.98], [-2.44, 6.46, 22.48], [-4.68, 7.17, 21.92], [-8.25, 3.58, 21.88], [-5.96, 2.98, 21.19], [-1.79, 6.96, 19.6], [-4.67, 7.84, 19.63]], "largest_force_eV_per_A": 0.07}, "run_times": ["structure search with the learned potential PET-MAD and D3 (110 atoms): 487 s on 16 vCPUs (AMD EPYC).", "r²SCAN+rVV10 relaxation of a slab in our DFT code, 5 runs (54 to 110 atoms): 66 to 504 s each on 16 vCPUs (AMD EPYC, Intel Xeon).", "r²SCAN+rVV10 single point of a slab in our DFT code, 5 runs (54 to 110 atoms): 37 to 457 s each on 16 vCPUs (AMD EPYC, Intel Xeon)."]}